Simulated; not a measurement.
{"formula": "TaPt2", "space_group": "Cmcm", "property": "optical response and colour of a metal", "method": {"name": "r²SCAN", "program": "dft", "known_error": "In our tests on 21 metals, its reflectance near 633 nm missed the measured one by 4 percentage points in the median, but by 19 to 28 in copper, TiN and AuAl₂, and in an earlier test by 38 in VN."}, "notes": ["The spectrum is that of independent particles, without local fields or spin–orbit coupling. The free electrons' damping isn't calculated, but taken as 0.1 eV. The transitions between bands are smeared by 0.1 eV, and their lifetimes, which would smooth peaks and dips, are left out.", "A reflectance is a flat surface's at normal incidence, and the colour is that of its mirror reflection in daylight. They and ε are means over polarisations. The film is free-standing and has that mean ε, and the sunlight is AM1.5G. The sphere is far smaller than the wavelength, and a value for a range is a mean over photon energy.", "The lowest plasmon is taken as the first energy at which ε₁ rises through zero with an ε₂ under 2, or under 5 if that zero is sharp. The strongest peak of energy loss can lie far higher. Over 8 eV ε₁ often grazes zero, so the plasmon can be many eV wide, and another zero could have counted. Its energy hasn't been tested against measurement."], "structure": {"cell": {"a": 8.436, "b": 4.808, "c": 4.768}, "sites": [["Ta", "4c", 0, 0.2324, 0.25], ["Pt", "8g", 0.162, 0.7212, 0.25]], "relaxed_in": "r²SCAN", "starting_structure": "a measured one from the Crystallography Open Database"}, "values": {"unscreened_plasma_energy_of_free_electrons_eV": 4.36, "least_unscreened_plasma_energy_over_polarisations_eV": 3.89, "polarisation_of_plasmon_and_onset": "along c", "lowest_plasmon_eV": 12.25, "interband_onset_eV": null, "reflectance_percent": {"450 nm": 50, "550 nm": 50, "633 nm": 48, "650 nm": 47}, "permittivity_at_633_nm": {"ε1": 22, "ε2": 15}, "interband_ε2": {"0.5 eV": 3.4, "0.75 eV": 3.0, "1 eV": 9.2, "1.25 eV": 10, "1.5 eV": 8.5, "2 eV": 15, "3 eV": 26, "5 eV": 13}, "colour_CIELAB": {"L*": 76, "a*": -1, "b*": -1, "C*": 2}, "sunlight_absorbed_by_an_opaque_piece_percent": 52, "daylight_through_a_10_nm_film_percent": 19, "width_of_hyperbolic_range_eV": 0.0, "absorption_of_a_small_sphere_in_water_um2_per_um3": {"400 to 700 nm": 5.3, "700 to 1350 nm": 3.5}, "mean_interband_ε2_from_800_to_2500_nm": 7.0}, "ground_state": {"method": "r²SCAN", "program": "dft", "energy_above_hull_meV_per_atom": 0, "magnetic_order": "none"}, "notes_on_the_results": {"notes": ["The free electrons' plasma energy is 4.36 eV (3.9 along a, 4.5 along b and 4.7 along c). The plasmon is given for light polarised along c, where the crystal conducts best. That polarisation's ε₁ first rises through zero at 0.85 eV, but with an ε₂ of 7.4 that is too damped to count as a plasmon. The lowest zero that is sharp, or has little loss, is the plasmon at 12.25 eV.", "Up to 8 eV, the mean ε₂ of the transitions between bands has local peaks of 11 at 1.2 eV and 34 at 3.5 eV. For light polarised along c, the ε₂ of the transitions between bands is already over 1 at 0.3 eV, the lowest energy that is looked at, so no onset is given. A clear window, in which it stays under 1 just above the plasmon, is looked for only where the plasmon lies under 5 eV.", "Between 0.5 and 5 eV, a small sphere of it in water absorbs with its most prominent peak at 0.81 eV, where its cross-section for each volume is 8.4 μm² per μm³ and ε is −3.7 + 6.9i for the polarisation that absorbs most. By 5 eV that cross-section has risen further, to 42. The sphere's plasmon needs ε₁ near −3.5 and a small ε₂.", "From 0.72 eV to 0.84 eV, ε₁ is negative for one polarisation and positive for another, and that is the widest of several such stretches. But to count as hyperbolic it has to be larger in size than ε₂ in both, and no such range is 0.05 eV wide. Within that stretch it comes nearest at 0.79 eV, where ε is 5.8 + 5.9i along a, −5.1 + 9.5i along b and −5.9 + 6.8i along c."]}, "run_times": {"this_property": ["r²SCAN single point with independent-particle optics (6 atoms, 600 k-points, 60 empty bands): 10 min on 4 vCPUs (AMD EPYC)."]}}